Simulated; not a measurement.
{"formula": "LaTe", "space_group": "Fm-3m", "property": "relaxed structure and ground state", "method": {"name": "r²SCAN0", "program": "dft", "in_general": "The crystal is relaxed with density functional theory in a plane-wave PAW code, using r²SCAN0, a hybrid of r²SCAN with a quarter of exact exchange, with spin. DFT starts from a learned potential's guess (PET-MAD or PET-OMat) where that lies near the starting structure, and from the starting structure too where the guess goes far. A few collinear magnetic orders are tried wherever a moment survives, and the relaxation keeps the starting symmetry unless such an order lowers it. All this is at 0 K, for perfectly ordered crystals, without zero-point energy, spin–orbit coupling, a Hubbard U or long-range dispersion forces. Here r²SCAN relaxes each crystal first and searches its magnetic orders. r²SCAN0 then relaxes it again on a coarser k-mesh, and its energy is corrected to the usual mesh by the change that r²SCAN shows between the two. In HSE06, where we tested it, that leaves an error of about 2 meV per atom in an insulator, and up to 20 in a metal. Where both functionals give a crystal no moments and a gap of over 0.15 eV, and r²SCAN shows that the coarser mesh displaces its structure, that is corrected in the same way."}, "notes": ["r²SCAN0 began from r²SCAN's result, and ran on a coarser k-mesh. Its energy is corrected to the usual mesh by the change that r²SCAN shows between the two, which in a metal leaves it uncertain by 5 to 20 meV per atom."], "values": {"volume_Å3_per_atom": 33.85, "density_g_per_cm3": 6.54, "formation_energy_eV_per_atom": -1.965, "band_gap_eV": 0.0, "magnetic_order": "none"}, "structure": {"cell": {"a": 6.47}, "sites": [["La", "4a", 0, 0, 0], ["Te", "4b", 0.5, 0.5, 0.5]], "relaxed_in": "r²SCAN0", "starting_structure": "a measured one from the Crystallography Open Database", "before_relaxation": {"space_group": "Fm-3m", "cell": {"a": 6.436}, "sites": [["La", "4a", 0, 0, 0], ["Te", "4b", 0.5, 0.5, 0.5]]}}, "measured": ["Measured at an unlisted temperature: a = 6.436 Å (Ramsey et al., Inorganic Chemistry 4, 1154, 1965; COD 4344351). The relaxed volume is 1.6% larger."], "notes_on_the_results": {"notes": ["Relaxed LaTe: space group Fm-3m, 2 atoms in the primitive cell, 33.85 Å³ per atom, 6.54 g/cm³", "Neighbours: La has 6 Te at 3.23 Å [LaTe₆ octahedron]. Te has 6 La at 3.23 Å.", "Formation energy: −1.965 eV per atom, from double hcp La (space group P6_3/mmc) and trigonal Te (space group P3_121).", "Magnetism: no moments. No lower state with moments came from a search in r²SCAN. r²SCAN0 wasn't started with opposed spins, with which it often opens a gap in a salt whose d levels are partly filled. So such a state may lie lower.", "r²SCAN had relaxed the crystal to 34.24 Å³ per atom.", "Band gap (r²SCAN0): none, so it is a metal."]}, "run_times": {"this_calculation": ["r²SCAN single point, 10 runs: from 4 s (2 atoms, 5×5×5 k-mesh, spin-polarised) to 8 s (4 atoms, 512 k-points, spin-polarised, light settings) on 4 vCPUs, summing to 48 s.", "r²SCAN relaxation, 3 runs (2 atoms, 4 steps): from 8 s (11×11×11 k-mesh, spin-polarised) to 9 s (15×15×15 k-mesh) on 4 vCPUs (Intel Xeon), summing to 25 s.", "r²SCAN+U single point, 9 runs: from 4 s (2 atoms, 5×5×5 k-mesh, spin-polarised) to 12 s (4 atoms, 512 k-points, spin-polarised, light settings) on 4 vCPUs (Intel Xeon), summing to 65 s.", "r²SCAN0 relaxation (2 atoms, 9×9×9 k-mesh, 4 steps): 1.8 min on 16 vCPUs (Intel Xeon).", "Together these used 38 vCPU-minutes."]}}